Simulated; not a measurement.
{"formula": "Nb2WB2", "space_group": "P4/mbm", "property": "optical response and colour of a metal", "method": {"name": "r²SCAN", "program": "dft", "known_error": "In our tests on 21 metals, its reflectance near 633 nm missed the measured one by 4 percentage points in the median, but by 19 to 28 in copper, TiN and AuAl₂, and in an earlier test by 38 in VN."}, "notes": ["The spectrum is that of independent particles, without local fields or spin–orbit coupling. The free electrons' damping isn't calculated, but taken as 0.1 eV. The transitions between bands are smeared by 0.1 eV, and their lifetimes, which would smooth peaks and dips, are left out.", "A reflectance is a flat surface's at normal incidence, and the colour is that of its mirror reflection in daylight. They and ε are means over polarisations. The film is free-standing and has that mean ε, and the sunlight is AM1.5G. The sphere is far smaller than the wavelength, and a value for a range is a mean over photon energy.", "The lowest plasmon is taken as the first energy at which ε₁ rises through zero with an ε₂ under 2, or under 5 if that zero is sharp. The strongest peak of energy loss can lie far higher. Over 8 eV ε₁ often grazes zero, so the plasmon can be many eV wide, and another zero could have counted. Its energy hasn't been tested against measurement."], "structure": {"cell": {"a": 6.11, "c": 3.284}, "sites": [["Nb", "4g", 0.1778, 0.6778, 0], ["W", "2b", 0, 0, 0.5], ["B", "4h", 0.3901, 0.8901, 0.5]], "relaxed_in": "r²SCAN", "starting_structure": "a calculated one from the Alexandria database"}, "values": {"unscreened_plasma_energy_of_free_electrons_eV": 3.55, "least_unscreened_plasma_energy_over_polarisations_eV": 3.26, "polarisation_of_plasmon_and_onset": "along c", "lowest_plasmon_eV": 23.21, "interband_onset_eV": null, "reflectance_percent": {"450 nm": 52, "550 nm": 51, "633 nm": 54, "650 nm": 55}, "permittivity_at_633_nm": {"ε1": 4.0, "ε2": 24}, "interband_ε2": {"0.5 eV": 64, "0.75 eV": 50, "1 eV": 41, "1.25 eV": 37, "1.5 eV": 31, "2 eV": 24, "3 eV": 20, "5 eV": 14}, "colour_CIELAB": {"L*": 77, "a*": 2, "b*": 0, "C*": 2}, "sunlight_absorbed_by_an_opaque_piece_percent": 42, "daylight_through_a_10_nm_film_percent": 20, "width_of_hyperbolic_range_eV": 0.0, "absorption_of_a_small_sphere_in_water_um2_per_um3": {"400 to 700 nm": 11, "700 to 1350 nm": 4.0}, "mean_interband_ε2_from_800_to_2500_nm": 43}, "ground_state": {"method": "r²SCAN", "program": "dft", "energy_above_hull_meV_per_atom": 0, "magnetic_order": "none"}, "notes_on_the_results": {"notes": ["The free electrons' plasma energy is 3.55 eV (3.3 across c and 4.1 along c). The plasmon is given for light polarised along c, where the crystal conducts best. That polarisation's ε₁ first rises through zero at 0.87 eV, but with an ε₂ of 40 that is too damped to count as a plasmon. The lowest zero that is sharp, or has little loss, is the plasmon at 23.21 eV.", "For light polarised along c, the ε₂ of the transitions between bands is already over 1 at 0.3 eV, the lowest energy that is looked at, so no onset is given. A clear window, in which it stays under 1 just above the plasmon, is looked for only where the plasmon lies under 5 eV.", "At 633 nm, depending on the polarisation, it reflects 55% across c and 52% along c, a contrast of 3 points.", "The absorption of a small sphere of it in water has no strong, clear peak between 0.5 and 5 eV, but rises to 37 μm² per μm³ by 5 eV. The sphere's plasmon needs ε₁ near −3.5 and a small ε₂.", "From 4.33 eV to 4.79 eV, ε₁ is negative for one polarisation and positive for another, and that is the widest of several such stretches. But to count as hyperbolic it has to be larger in size than ε₂ in both, and no such range is 0.05 eV wide. Within that stretch it comes nearest at 4.60 eV, where ε is −1.3 + 15i across c and 2.3 + 18i along c."]}, "run_times": {"this_property": ["r²SCAN single point with independent-particle optics (10 atoms, 450 k-points, 70 empty bands, k·p interpolation between the k-points): 15 min on 4 vCPUs (AMD EPYC)."]}}